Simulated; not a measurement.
{"material": "amorphous Al₀.₆Sc₀.₄O₁.₅ on GaN", "family": "amorphous insulators on GaN and silicon carbide", "design": {"channel": "GaN", "host": "Al", "guest": "Sc", "share": 0.4, "nitrogen": 0}, "what": "band alignment of amorphous Al₀.₆Sc₀.₄O₁.₅ on GaN(0001)", "method": "The line-up is the mean of 10 stacks in r²SCAN, and the insulator's edges are the median of 6 vibrating cells in dielectric-dependent PBE0. All were quenched with the learned potential PET-MAD. The channel's edges are HSE06's, with spin–orbit coupling. The code is our DFT code, but for the channel's lattice and spin–orbit shift and the permittivity, which are VASP's. The interfaces are abrupt, with no interlayer. A stack has a gap if r²SCAN gives it over 0.3 eV at its one k-point. The others are averaged in, and the barriers are unsound if they are the majority. VASP is version 6.6.1, in our patched build r9 for the channel, and our patched build r10 for the permittivity. Stacks and cells of the glass are tested by their structures, with limits of our own, and those that fail are left out of the means. A stack fails if no chain of bonds leads through its insulator, if it holds a molecule of N₂, or if it partly crystallised. A cell of the glass fails for either of the last two reasons, and also counts as partly crystallised if neighbouring cations' bond-order vectors q₆ overlap by over 0.5 on average. One with a bond between two anions is also run in r²SCAN on 2×2×2 k-points, and fails unless it has a gap of at least 0.5 eV there. Any that fail several tests are counted under only one. The method's own check against measurements was made without these tests. PET-MAD gives forces in two ways, as the gradient of its energy and by a quicker direct prediction, which needn't agree with it. The glass alone was quenched with the gradient. The stacks, and the glasses in the method's own check against measurements, were quenched with the direct forces. On average, the middles of the stacks' films are 91% as dense as the glass. The optical permittivity is from r²SCAN in VASP.", "check_against_measurements": {"summary": "Barriers for holes were compared with 18 photoemission values from three groups, mostly of simple oxides on GaN. A change of insulator within one group's values was 0.63 eV off, against 1.03 eV for predicting no change, but among the metal oxides alone it was hardly better than predicting no change. Barriers for electrons failed the same check (1.6 eV off, no better than no change), and oxynitrides, the interface's own dipole and the other properties are unchecked.", "properties": {"barrier for holes": {"bar": "missed, with an error in a change of 0.63 eV, where 0.5 was allowed and predicting no change gives 1.03", "least_change_taken_as_resolved": "0.65 eV"}}, "failed": {"barrier for electrons": "an error in a change of 1.63 eV, against a bar of 0.50 and 1.60 for predicting no change"}}, "known_limit": "Against 12 measured cases on GaN and SiC, ten of this method's conduction edges were within about 0.8 eV, as often high as low. MgO's was about 3 eV too low, and that of an oxide of Al and Ti 1.5 eV too high. So a change in the barrier for electrons between insulators was no better than predicting none.", "caveats": ["By our own rule, a cell is partly crystallised if its cations' strongest Bragg peak is over half a perfect crystal's. Glassy ones have 0.15 to 0.4 of it, and some lie between.", "The hybrid's gaps of these glasses can miss those of real films by about 2 eV either way. Silica's is 9.9 eV against a measured 8.9 (Afanas'ev and Stesmans, 2000), and MgO's barriers on GaN are 2.3 eV for holes and 0.1 for electrons, against a measured 1.2 and 2.8 (Supardan and colleagues, 2019)."], "against_photoemission": "This very pair wasn't compared. In the check's Al₂O₃ on GaN, the insulator's conduction edge over the channel's valence edge is 0.13 eV above the median of 3 series of measurements (whose values span 0.8 eV), and the barrier for holes is within 0.1 eV of the median of 2 series of measurements (whose values span 0.8 eV). In the check's Al₀.₆₄Ti₀.₃₆O₁.₆₈ on GaN, the insulator's conduction edge over the channel's valence edge is 1.55 eV above one group's measured value, and the barrier for holes is 0.66 eV above one group's measured value. This design may miss by another amount.", "percent_of_stacks_with_a_gap": 100.0, "channel_gap_ev": 3.154, "values": {"electron_barrier_ev": 2.202, "hole_barrier_ev": 1.328, "insulator_gap_ev": 6.684, "density_g_cm3": 3.272, "optical_permittivity": 3.285}, "standard_errors_of_sampling": {"electron_barrier_ev": 0.088, "hole_barrier_ev": 0.093, "insulator_gap_ev": 0.047, "density_g_cm3": 0.029, "optical_permittivity": 0.017}, "tests_of_the_structures": {"stacks": {"calculated": 10, "passed": 10}, "cells_of_the_glass": {"calculated": 6, "passed": 6}}, "definitions": "The barrier for holes is the channel's valence edge less the insulator's, and that for electrons is the insulator's conduction edge less the channel's. By our own rule, the glass's valence edge passes over one filled level for every 20 anions, which in oxides usually puts it 0.2 to 0.7 eV under the highest, and with nitrogen can put it further. Its conduction edge passes over up to as many empty levels that are spread over fewer than ten atoms.", "run_times": ["r²SCAN and HSE06 on the channel's crystal in our DFT code (4 atoms): 11 s on 16 vCPUs (Intel Xeon).", "melt and quench of the insulator on the channel with PET-MAD, 10 runs (302 atoms): 946 to 1,698 s each on 16 vCPUs (AMD EPYC, Intel Xeon).", "r²SCAN relaxation of the stack in our DFT code, 10 runs (392 atoms): 336 to 787 s each on 16 vCPUs (AMD EPYC, Intel Xeon).", "melt, quench and vibrations of the glass with PET-MAD, on its energy's gradient, 6 runs (120 atoms): 4,727 to 6,470 s each on 4 vCPUs (AMD EPYC).", "r²SCAN relaxation of the glass in our DFT code, 6 runs (120 atoms): 96 to 236 s each on 16 vCPUs (AMD EPYC, Intel Xeon).", "levels of the glass in our DFT code, once with HSE06 and twice with dielectric-dependent PBE0, 6 runs (120 atoms): 203 to 585 s each on 16 vCPUs (AMD EPYC, Intel Xeon)."]}